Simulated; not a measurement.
{"formula": "TaIrZn", "space_group": "Cmcm", "property": "electric field gradients and quadrupole couplings", "method": {"name": "r²SCAN", "program": "dft", "known_error": "These runs use's own PAW data, which differ from the ground state's."}, "notes": ["The gradients are for atoms at rest. Vzz is the tensor's principal value of largest size. A coupling is the size of eQVzz/h, for the isotope's tabulated quadrupole moment Q (Stone, IAEA, INDC(NDS)-0833, 2021).", "Spin–orbit coupling is left out, which can move the gradients at and beside Ta and Ir. In our tests it moved some heavy elements' by next to nothing, and Bi's in Bi₂Se₃ by over half."], "caution": "Some of these results are doubtful; see the notes after them.", "values": {"sites": {"Ta": {"Vzz_1e21_V_per_m2": 11.3, "asymmetry": 0.0, "isotope": "181Ta", "quadrupole_coupling_size_MHz": 869, "highest_NQR_line_MHz": 186}, "Ir": {"Vzz_1e21_V_per_m2": 9.89, "asymmetry": 0.69, "Vzz_axis": "along c", "isotope": "191Ir", "quadrupole_coupling_size_MHz": 195, "highest_NQR_line_MHz": 105}, "Zn": {"Vzz_1e21_V_per_m2": 9.04, "asymmetry": 0.01, "isotope": "67Zn", "quadrupole_coupling_size_MHz": 26.7, "highest_NQR_line_MHz": 8.0}}}, "structure": {"cell": {"a": 4.249, "b": 8.738, "c": 5.064}, "sites": [["Ta", "4c", 0, 0.2885, 0.25], ["Ir", "4c", 0, 0.6101, 0.25], ["Zn", "4a", 0, 0, 0]], "relaxed_in": "r²SCAN", "starting_structure": "a calculated one, made by putting other elements into a structure from the Materials Project or the Crystallography Open Database and relaxing it with the learned potential PET-OMat"}, "ground_state": {"method": "r²SCAN", "program": "dft", "energy_above_hull_meV_per_atom": 0, "magnetic_order": "none"}, "notes_on_the_results": {"notes": ["By Löwdin's projections in the DFT code, Ir's d orbitals hold 8.04 electrons, and dxy + dx²−y² − (dxz + dyz)/2 − dz² is +0.04, with z along the axis of Vzz. These counts move charge from anions to cations, so they compare only between sites with like neighbours, and to about 0.03 electron. A positive imbalance makes Vzz more positive, but uneven p orbitals, which aren't counted, often outweigh it.", "The gradient at Ir is less sure than the known error says.", "At Ta and Zn, a coarser mesh of k-points may change the gradient by up to a quarter, or by 0.04 × 10²¹ V/m² where it is small."]}, "run_times": {"this_property": ["r²SCAN single point with electric field gradients (6 atoms, 4,320 k-points): 3.9 min on 4 vCPUs (Intel Xeon).", "r²SCAN single point with electric field gradients on a coarser k-mesh as a check (6 atoms, 2,160 k-points): 76 s on 4 vCPUs (Intel Xeon).", "r²SCAN single point (6 atoms, 960 k-points): 26 s on 4 vCPUs (AMD EPYC).", "Together these used 22 vCPU-minutes."]}}